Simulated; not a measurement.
{"formula": "Mg5PtAu4", "space_group": "P4/mmm", "property": "plasma frequency and Fermi velocity", "method": {"name": "r²SCAN", "program": "The DFT code and BoltzTraP2 26.3.1", "known_error": "In our tests on 28 metals, its plasma frequencies missed the measured ones by 13% in the median and were mostly too high, most of all in the magnets Fe and FeSn, at 1.7 and 2.6 times the measured."}, "notes": ["BoltzTraP2 interpolated the bands from 5046 irreducible k-points. The sums over the Fermi surface are at 300 K, without spin–orbit coupling. The plasma frequency is Drude's, unscreened. All electrons are taken to have one mean free path λ, which isn't calculated. Correlations that make electrons heavier are left out."], "values": {"plasma_frequency_eV": 7.85, "rms_fermi_velocity_1e5_m_per_s": 12.1, "resistivity_times_mean_free_path_1e-16_ohm_m2": 10.0, "lowest_plasma_frequency_eV": 7.48, "highest_plasma_frequency_eV": 8.02, "resistivity_times_mean_free_path_along_best_axis_1e-16_ohm_m2": 9.44, "resistivity_times_mean_free_path_along_worst_axis_1e-16_ohm_m2": 11.4}, "structure": {"cell": {"a": 3.225, "c": 16.425}, "sites": [["Mg", "1a", 0, 0, 0], ["Mg", "2g", 0, 0, 0.2039], ["Mg", "2g", 0, 0, 0.4076], ["Pt", "1d", 0.5, 0.5, 0.5], ["Au", "2h", 0.5, 0.5, 0.1018], ["Au", "2h", 0.5, 0.5, 0.3056]], "relaxed_in": "r²SCAN", "starting_structure": "a calculated one from the Alexandria database"}, "ground_state": {"method": "r²SCAN", "program": "dft", "energy_above_hull_meV_per_atom": 6, "magnetic_order": "none"}, "notes_on_the_results": {"notes": ["The plasma frequency is 8.02 eV in the ab plane and 7.48 along c, with a root mean square of 7.85. On their own k-mesh, these sums have 0.28 states per eV and atom at the Fermi level.", "The resistivity times λ is 9.44 × 10⁻¹⁶ Ω m² in the ab plane and 11.4 along c, with a harmonic mean of 10.0."]}, "run_times": {"this_property": ["r²SCAN single point with band energies (10 atoms, 288 k-points, bands at 56 k-points): 17 s on 4 vCPUs (AMD EPYC).", "r²SCAN single point with band energies, 15 runs (10 atoms, 288 k-points): from 8 s (bands at 132 k-points) to 29 s (bands at 1,009 k-points) on 16 vCPUs (AMD EPYC), summing to 4.9 min.", "BoltzTraP2, band interpolation and Boltzmann transport, 5 runs (10 atoms, 9 bands): from 17 s (56 irreducible k-points) to 47 s (1,965 irreducible k-points) on 4 vCPUs (AMD EPYC), summing to 2.3 min.", "BoltzTraP2, band interpolation and Boltzmann transport (10 atoms, 9 bands, 5,046 irreducible k-points): 3.1 min on 32 vCPUs (AMD EPYC).", "Together these used 3.2 vCPU-hours."]}}